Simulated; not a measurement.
{"material": "amorphous Sn₀.₈Zr₀.₂O₂ on monolayer MoSe₂", "family": "amorphous insulators on monolayer channels", "design": {"channel": "MoSe2", "host": "Sn", "guest": "Zr", "share": 0.2, "nitrogen": 0}, "what": "one periodic stack of amorphous Sn₀.₈Zr₀.₂O₂ and monolayer MoSe₂, with two interfaces", "formula": "Mo12Sn36Zr9H8O94Se24", "method": "A stack is periodic, with one perfect trigonal prismatic sheet of 12 formula units between the two faces of a film of the insulator. The film was melted and quenched alone by the learned potential PET-MAD, with every mass set to 25 u, and four hydrogens on each face, which extra anions balance (two H₂O in an oxide). Restraints kept it within 21 Å, the anions apart, and each hydrogen on an anion near its face. That potential, with D3's dispersion, laid the sheet on the film and set the stack's height. Then r²SCAN+rVV10 relaxed its atoms for up to about eight steps at Γ, and r²SCAN at one other k-point lined up the sheet and the film's middle by the potentials at their atoms. The insulator's edges are medians over 6 cells of the glass alone, which PET-MAD quenched and r²SCAN relaxed. They are from PBE0 with 1/ε∞ of exact exchange, in one snapshot of PET-MAD's zero-point and 300 K vibrations. The sheet is cut from the 2H crystal, as r²SCAN+rVV10 relaxes that. Its edges are the free sheet's in HSE06, each moved as spin–orbit coupling moves r²SCAN's. The code is our DFT code, but for the crystal, the spin–orbit shifts and the glass's ε∞, which are VASP's.", "check_against_measurements": {"summary": "This method failed its check, against 20 barriers for holes by photoemission on MoS₂ and WS₂ of one or more layers. A change of insulator was 1.31 eV off (root mean square), where 0.5 was allowed and predicting no change gives 1.28. The values were 1.0 eV off, and the worst, one each of TiO₂ and ZnO, 2.5 eV. Three changes of channel on silica were 0.95 eV off, against 0.57. Six conduction edges by internal photoemission were from 0.4 eV too low to 1.4 eV too high. These figures are from before hydrogen was tethered to the anions in the melt. The channel's gap, which the barrier for electrons subtracts, is unchecked, as are the density, the permittivity and the bonds.", "properties": {}}, "caveats": ["The barriers rest on the dipoles of the film's faces, which the potential and the assumed amount of hydrogen set, and the standard errors leave that out. The potential feels no long-range field, and nothing keeps a film unpolarised. So a stack's barriers are for the film's middle, between faces whose own can differ by 2 eV. An insulator that is grown on a sheet may meet it quite differently, and its screening of the sheet's gap isn't included.", "A stack has a gap if r²SCAN gives it over 0.3 eV at its one k-point. The others are averaged in, and the mean is unsound if they are the majority.", "By our own rule, a cell is partly crystallised if its cations' strongest Bragg peak is over half a perfect crystal's. Glassy ones have 0.15 to 0.4 of it, and some lie between.", "The hybrid's gaps of these glasses can miss those of real films by about 2 eV either way. Silica's is 9.9 eV against a measured 8.9 (Afanas'ev and Stesmans, 2000).", "The quick quench leaves defects in some films, such as molecules of water, or silicon with under four anions."], "this_stack": {"electron_barrier_ev": -1.879, "hole_barrier_ev": 3.571, "r2scan_gap_at_one_k_point_ev": 0.122}, "mean_of_all_stacks": {"electron_barrier_ev": -1.094, "hole_barrier_ev": 2.785, "percent_with_a_gap": 93.75}, "partly_crystallised": false, "strongest_bragg_peak_of_the_cations": 0.182, "closest_pair_across_without_hydrogen": {"atoms": "Se–O", "angstrom": 2.8}, "hydrogens_on_no_anion": 0, "quench_ps": 14.7, "structure_from_learned_potential": {"lattice_angstrom": [[11.46, 0.0, 0.0], [-5.73, 9.924, 0.0], [0.0, 0.0, 26.281]], "sites_fractional": [["Mo", 0.1843, 0.669, 0.0541], ["Se", 0.8523, 0.3387, 0.9915], ["Se", 0.8503, 0.3345, 0.1181], ["Mo", 0.3503, 0.0019, 0.054], ["Se", 0.0162, 0.6681, 0.9922], ["Se", 0.0196, 0.6703, 0.1184], ["Mo", 0.1843, 0.1686, 0.0543], ["Se", 0.8501, 0.8348, 0.9918], ["Se", 0.8536, 0.8387, 0.1177], ["Mo", 0.3516, 0.502, 0.0538], ["Se", 0.0181, 0.1698, 0.9911], ["Se", 0.0176, 0.1687, 0.1175], ["Mo", 0.5173, 0.8357, 0.0535], ["Se", 0.1847, 0.5014, 0.992], ["Se", 0.1851, 0.5028, 0.1167], ["Mo", 0.5179, 0.3361, 0.0549], ["Se", 0.1829, 0.0013, 0.9913], ["Se", 0.1837, 0.0015, 0.1168], ["Mo", 0.6859, 0.6703, 0.0563], ["Se", 0.3517, 0.3351, 0.9911], ["Se", 0.3505, 0.3361, 0.1171], ["Mo", 0.8511, 0.003, 0.0541], ["Se", 0.5201, 0.6688, 0.9918], ["Se", 0.5154, 0.669, 0.1172], ["Mo", 0.6845, 0.1707, 0.0535], ["Se", 0.3501, 0.8348, 0.9905], ["Se", 0.3511, 0.8359, 0.1171], ["Mo", 0.8521, 0.5033, 0.0562], ["Se", 0.5167, 0.1699, 0.9911], ["Se", 0.5175, 0.1686, 0.1171], ["Mo", 0.0175, 0.8352, 0.0546], ["Se", 0.687, 0.5054, 0.994], ["Se", 0.6838, 0.5018, 0.1191], ["Mo", 0.0173, 0.3357, 0.0547], ["Se", 0.6844, 0.0029, 0.9906], ["Se", 0.6835, 0.0046, 0.1154], ["O", 0.127, 0.4897, 0.2341], ["O", 0.3464, 0.1344, 0.6743], ["Sn", 0.1989, 0.9728, 0.7144], ["O", 0.8636, 0.3691, 0.7046], ["Sn", 0.0865, 0.2132, 0.4737], ["O", 0.5839, 0.7884, 0.6503], ["Sn", 0.4947, 0.242, 0.8524], ["Sn", 0.268, 0.4968, 0.2782], ["O", 0.5384, 0.0576, 0.3727], ["O", 0.1608, 0.3345, 0.5324], ["O", 0.8809, 0.5281, 0.6273], ["O", 0.5462, 0.7415, 0.4593], ["Sn", 0.719, 0.1581, 0.4072], ["O", 0.5227, 0.3637, 0.7935], ["Zr", 0.1602, 0.2733, 0.6751], ["O", 0.0742, 0.8593, 0.7702], ["O", 0.0298, 0.8049, 0.5594], ["Zr", 0.5468, 0.4744, 0.3257], ["O", 0.5641, 0.3895, 0.9026], ["Sn", 0.8692, 0.6363, 0.2887], ["O", 0.2761, 0.6538, 0.4618], ["O", 0.7721, 0.0238, 0.4107], ["O", 0.0186, 0.232, 0.3527], ["O", 0.1128, 0.7874, 0.8538], ["O", 0.048, 0.0482, 0.8309], ["O", 0.7256, 0.6294, 0.6162], ["O", 0.9968, 0.6473, 0.3509], ["Zr", 0.9805, 0.0982, 0.7714], ["Sn", 0.871, 0.2535, 0.6485], ["Sn", 0.1218, 0.6911, 0.4822], ["Sn", 0.3784, 0.9963, 0.4266], ["O", 0.1789, 0.8803, 0.4493], ["O", 0.3043, 0.8772, 0.7197], ["O", 0.666, 0.4658, 0.442], ["Zr", 0.8939, 0.3649, 0.5134], ["O", 0.4508, 0.6414, 0.5589], ["Zr", 0.8576, 0.6147, 0.5608], ["O", 0.3095, 0.1627, 0.2121], ["O", 0.216, 0.5281, 0.3488], ["O", 0.8239, 0.2337, 0.5728], ["Sn", 0.1201, 0.8609, 0.3356], ["Sn", 0.4478, 0.5463, 0.7334], ["O", 0.1417, 0.615, 0.8986], ["O", 0.1973, 0.7003, 0.6399], ["O", 0.479, 0.3595, 0.5421], ["O", 0.9349, 0.6904, 0.4645], ["O", 0.4346, 0.9926, 0.265], ["Sn", 0.4355, 0.7838, 0.5081], ["O", 0.0693, 0.396, 0.6503], ["Sn", 0.3561, 0.4408, 0.5448], ["O", 0.6206, 0.1767, 0.8463], ["Zr", 0.0394, 0.3911, 0.3856], ["Sn", 0.4145, 0.817, 0.6852], ["O", 0.6128, 0.901, 0.5494], ["Sn", 0.6333, 0.6198, 0.4607], ["Sn", 0.2229, 0.8611, 0.5991], ["O", 0.5111, 0.6361, 0.7998], ["O", 0.474, 0.9022, 0.8232], ["O", 0.7252, 0.6833, 0.528], ["O", 0.6927, 0.0784, 0.647], ["O", 0.4254, 0.9287, 0.619], ["Sn", 0.3879, 0.1327, 0.2731], ["Sn", 0.8524, 0.5338, 0.4055], ["Sn", 0.0376, 0.5616, 0.677], ["O", 0.8263, 0.1573, 0.7878], ["O", 0.2912, 0.8777, 0.3606], ["O", 0.8367, 0.9087, 0.6127], ["O", 0.3991, 0.7208, 0.2701], ["O", 0.366, 0.3926, 0.3654], ["O", 0.0983, 0.8925, 0.649], ["O", 0.646, 0.6121, 0.7242], ["O", 0.0115, 0.0176, 0.5081], ["O", 0.576, 0.3576, 0.6669], ["Sn", 0.1804, 0.984, 0.8324], ["O", 0.9956, 0.5083, 0.4431], ["Sn", 0.6042, 0.0554, 0.5804], ["O", 0.3485, 0.6233, 0.702], ["O", 0.4493, 0.7682, 0.3785], ["Sn", 0.6532, 0.8367, 0.3908], ["O", 0.9385, 0.2561, 0.4602], ["Sn", 0.4686, 0.2503, 0.7322], ["O", 0.0358, 0.8037, 0.2679], ["O", 0.4605, 0.535, 0.2672], ["O", 0.5673, 0.6221, 0.3828], ["O", 0.1156, 0.103, 0.7196], ["O", 0.7393, 0.5164, 0.345], ["Sn", 0.95, 0.3649, 0.7732], ["Sn", 0.6544, 0.7524, 0.5856], ["O", 0.2161, 0.3009, 0.2786], ["O", 0.6974, 0.8324, 0.8515], ["O", 0.707, 0.6644, 0.2846], ["O", 0.3201, 0.1028, 0.882], ["O", 0.2559, 0.0522, 0.5769], ["O", 0.5842, 0.1683, 0.7344], ["O", 0.6455, 0.8885, 0.3145], ["Sn", 0.1869, 0.2188, 0.3494], ["O", 0.0849, 0.3061, 0.7568], ["O", 0.3372, 0.3617, 0.6164], ["O", 0.2377, 0.076, 0.325], ["O", 0.3461, 0.3544, 0.7184], ["O", 0.184, 0.39, 0.4299], ["O", 0.2698, 0.7939, 0.5359], ["Sn", 0.994, 0.8955, 0.4457], ["Zr", 0.3611, 0.5644, 0.4101], ["Sn", 0.5006, 0.7637, 0.8537], ["O", 0.8402, 0.5075, 0.2345], ["O", 0.3758, 0.6569, 0.9044], ["O", 0.5416, 0.1815, 0.5624], ["O", 0.1318, 0.1196, 0.4202], ["O", 0.7079, 0.2395, 0.4723], ["Sn", 0.0375, 0.9787, 0.588], ["Sn", 0.5885, 0.7386, 0.2621], ["O", 0.9875, 0.8869, 0.3708], ["Sn", 0.4506, 0.8817, 0.3201], ["Sn", 0.7395, 0.5371, 0.6783], ["O", 0.4881, 0.9623, 0.4755], ["O", 0.9154, 0.1318, 0.6895], ["Sn", 0.7485, 0.9458, 0.6818], ["Sn", 0.5737, 0.2976, 0.4936], ["O", 0.5257, 0.3074, 0.2965], ["O", 0.0911, 0.5717, 0.7507], ["Sn", 0.991, 0.658, 0.7929], ["O", 0.7564, 0.4306, 0.5284], ["O", 0.6809, 0.8524, 0.2032], ["O", 0.9089, 0.6242, 0.7182], ["O", 0.3149, 0.0914, 0.7758], ["O", 0.4272, 0.1806, 0.4462], ["O", 0.7856, 0.7954, 0.4307], ["Sn", 0.6142, 0.0648, 0.7866], ["Zr", 0.7307, 0.7416, 0.7934], ["O", 0.4292, 0.488, 0.471], ["O", 0.8318, 0.666, 0.82], ["O", 0.0116, 0.5585, 0.5391], ["O", 0.5918, 0.9196, 0.73], ["O", 0.925, 0.4716, 0.8262], ["O", 0.8284, 0.9055, 0.7447], ["Zr", 0.4121, 0.2299, 0.6073], ["O", 0.8329, 0.3412, 0.3764], ["O", 0.0909, 0.1544, 0.6165], ["H", 0.2683, 0.2139, 0.225], ["H", 0.138, 0.5782, 0.2297], ["H", 0.7671, 0.4198, 0.244], ["H", 0.7521, 0.9367, 0.2164], ["H", 0.0767, 0.5404, 0.878], ["H", 0.2368, 0.6252, 0.8973], ["H", 0.1413, 0.7355, 0.8779], ["H", 0.6365, 0.467, 0.8859]]}, "structure_after_r2scan": {"lattice_angstrom": [[11.46, 0.0, 0.0], [-5.73, 9.924, 0.0], [0.0, 0.0, 26.281]], "sites_fractional": [["Mo", 0.2089, 0.6724, 0.0565], ["Se", 0.8774, 0.3419, 0.993], ["Se", 0.8745, 0.3372, 0.12], ["Mo", 0.3745, 0.0047, 0.0559], ["Se", 0.0404, 0.6716, 0.9942], ["Se", 0.0432, 0.6723, 0.1208], ["Mo", 0.2086, 0.1716, 0.0565], ["Se", 0.8752, 0.838, 0.9933], ["Se", 0.8763, 0.8407, 0.1203], ["Mo", 0.3752, 0.5046, 0.0558], ["Se", 0.0423, 0.1721, 0.993], ["Se", 0.0419, 0.1711, 0.12], ["Mo", 0.5415, 0.8386, 0.0558], ["Se", 0.2079, 0.5041, 0.9937], ["Se", 0.2098, 0.5052, 0.1192], ["Mo", 0.5417, 0.3392, 0.0564], ["Se", 0.2064, 0.0034, 0.9932], ["Se", 0.2083, 0.0041, 0.1193], ["Mo", 0.71, 0.6734, 0.0577], ["Se", 0.3746, 0.3374, 0.9928], ["Se", 0.3751, 0.3394, 0.1192], ["Mo", 0.8752, 0.0057, 0.0561], ["Se", 0.5446, 0.6717, 0.9934], ["Se", 0.5396, 0.6711, 0.1193], ["Mo", 0.7088, 0.1745, 0.055], ["Se", 0.3741, 0.8381, 0.9925], ["Se", 0.3761, 0.8393, 0.1195], ["Mo", 0.8759, 0.5057, 0.0579], ["Se", 0.5403, 0.1731, 0.9923], ["Se", 0.5417, 0.1719, 0.1191], ["Mo", 0.0411, 0.8377, 0.0571], ["Se", 0.7113, 0.5076, 0.9949], ["Se", 0.7078, 0.5049, 0.1207], ["Mo", 0.0416, 0.3377, 0.0568], ["Se", 0.7086, 0.0059, 0.9922], ["Se", 0.7081, 0.0089, 0.1174], ["O", 0.1109, 0.4822, 0.2362], ["O", 0.3347, 0.1333, 0.6734], ["Sn", 0.1868, 0.9709, 0.7137], ["O", 0.8559, 0.3678, 0.705], ["Sn", 0.0764, 0.2112, 0.4717], ["O", 0.577, 0.7861, 0.6506], ["Sn", 0.4903, 0.2546, 0.8536], ["Sn", 0.2617, 0.4999, 0.2762], ["O", 0.5385, 0.0537, 0.3746], ["O", 0.1527, 0.3326, 0.5303], ["O", 0.872, 0.5232, 0.6263], ["O", 0.5392, 0.7398, 0.4591], ["Sn", 0.7216, 0.1578, 0.4082], ["O", 0.5116, 0.3659, 0.7915], ["Zr", 0.15, 0.2717, 0.6742], ["O", 0.0583, 0.8582, 0.7676], ["O", 0.0217, 0.804, 0.5581], ["Zr", 0.5397, 0.4734, 0.325], ["O", 0.5664, 0.4088, 0.9002], ["Sn", 0.8641, 0.6368, 0.2886], ["O", 0.2702, 0.6523, 0.4615], ["O", 0.7673, 0.0181, 0.4108], ["O", 0.0113, 0.2317, 0.3519], ["O", 0.1157, 0.7914, 0.8525], ["O", 0.0405, 0.046, 0.8295], ["O", 0.719, 0.6267, 0.616], ["O", 0.9917, 0.6461, 0.3516], ["Zr", 0.9721, 0.0975, 0.7712], ["Sn", 0.8621, 0.254, 0.6482], ["Sn", 0.1157, 0.6887, 0.4817], ["Sn", 0.3754, 0.9948, 0.4268], ["O", 0.1733, 0.8777, 0.4487], ["O", 0.2913, 0.8731, 0.7171], ["O", 0.6581, 0.4638, 0.4417], ["Zr", 0.8875, 0.364, 0.5132], ["O", 0.4433, 0.6379, 0.5589], ["Zr", 0.8508, 0.6133, 0.5604], ["O", 0.2948, 0.1636, 0.2142], ["O", 0.2113, 0.5298, 0.3475], ["O", 0.8171, 0.2331, 0.5722], ["Sn", 0.1153, 0.8605, 0.3368], ["Sn", 0.4419, 0.5461, 0.7314], ["O", 0.1485, 0.6125, 0.8967], ["O", 0.1856, 0.6959, 0.6377], ["O", 0.4725, 0.3585, 0.5416], ["O", 0.9278, 0.6873, 0.4647], ["O", 0.4336, 0.9967, 0.2662], ["Sn", 0.4279, 0.7798, 0.5088], ["O", 0.061, 0.3951, 0.65], ["Sn", 0.3476, 0.4376, 0.5441], ["O", 0.6151, 0.1888, 0.8435], ["Zr", 0.0335, 0.3934, 0.3828], ["Sn", 0.4087, 0.8183, 0.685], ["O", 0.6072, 0.8975, 0.5494], ["Sn", 0.6249, 0.6172, 0.4607], ["Sn", 0.2152, 0.8596, 0.5988], ["O", 0.5072, 0.6401, 0.7967], ["O", 0.4728, 0.9095, 0.8239], ["O", 0.7174, 0.6809, 0.5278], ["O", 0.6843, 0.0778, 0.6455], ["O", 0.4186, 0.9257, 0.6179], ["Sn", 0.3792, 0.1315, 0.2723], ["Sn", 0.8452, 0.5316, 0.4052], ["Sn", 0.0298, 0.5615, 0.6773], ["O", 0.8185, 0.1593, 0.7873], ["O", 0.2878, 0.8782, 0.3602], ["O", 0.8291, 0.9077, 0.6122], ["O", 0.3946, 0.7228, 0.2689], ["O", 0.3591, 0.3922, 0.3656], ["O", 0.0887, 0.8908, 0.6478], ["O", 0.64, 0.6107, 0.7225], ["O", 0.0035, 0.0162, 0.5069], ["O", 0.5661, 0.3558, 0.6664], ["Sn", 0.1732, 0.9807, 0.8327], ["O", 0.9895, 0.5063, 0.4423], ["Sn", 0.5965, 0.0526, 0.5786], ["O", 0.3422, 0.625, 0.7015], ["O", 0.4427, 0.7667, 0.3782], ["Sn", 0.6461, 0.8323, 0.3904], ["O", 0.9257, 0.2504, 0.4587], ["Sn", 0.4558, 0.2468, 0.732], ["O", 0.0304, 0.8056, 0.2694], ["O", 0.4532, 0.5355, 0.2678], ["O", 0.5599, 0.6195, 0.3826], ["O", 0.1056, 0.1035, 0.7184], ["O", 0.7335, 0.5182, 0.3451], ["Sn", 0.9454, 0.3677, 0.7738], ["Sn", 0.6481, 0.7506, 0.5861], ["O", 0.2099, 0.3036, 0.2783], ["O", 0.6959, 0.8325, 0.8488], ["O", 0.6992, 0.6595, 0.2828], ["O", 0.3139, 0.1137, 0.8796], ["O", 0.2488, 0.0505, 0.5762], ["O", 0.5731, 0.1667, 0.732], ["O", 0.639, 0.884, 0.3142], ["Sn", 0.1813, 0.2199, 0.3485], ["O", 0.0764, 0.3053, 0.7566], ["O", 0.3273, 0.3567, 0.6149], ["O", 0.2314, 0.0755, 0.3258], ["O", 0.3361, 0.355, 0.7166], ["O", 0.1734, 0.3909, 0.429], ["O", 0.2612, 0.7901, 0.5359], ["Sn", 0.9863, 0.8912, 0.4465], ["Zr", 0.3536, 0.5627, 0.4094], ["Sn", 0.5023, 0.7692, 0.8495], ["O", 0.8517, 0.5109, 0.2361], ["O", 0.3799, 0.6499, 0.8997], ["O", 0.5351, 0.1808, 0.5621], ["O", 0.1265, 0.1216, 0.4189], ["O", 0.7015, 0.239, 0.4717], ["Sn", 0.0302, 0.9779, 0.5876], ["Sn", 0.5838, 0.738, 0.2597], ["O", 0.9815, 0.8847, 0.3717], ["Sn", 0.4477, 0.882, 0.3198], ["Sn", 0.7331, 0.5328, 0.678], ["O", 0.4807, 0.9602, 0.478], ["O", 0.9062, 0.1324, 0.6887], ["Sn", 0.7407, 0.9467, 0.6812], ["Sn", 0.5671, 0.2966, 0.4933], ["O", 0.5165, 0.3044, 0.2978], ["O", 0.0868, 0.5727, 0.7504], ["Sn", 0.9928, 0.6642, 0.7951], ["O", 0.7506, 0.429, 0.5278], ["O", 0.6857, 0.8578, 0.2042], ["O", 0.9022, 0.6221, 0.7178], ["O", 0.3034, 0.087, 0.7742], ["O", 0.4203, 0.1774, 0.4465], ["O", 0.7787, 0.7908, 0.4305], ["Sn", 0.6091, 0.0722, 0.786], ["Zr", 0.7288, 0.7388, 0.791], ["O", 0.4207, 0.4854, 0.4706], ["O", 0.8231, 0.6589, 0.8195], ["O", 0.0054, 0.5571, 0.5384], ["O", 0.5843, 0.9231, 0.7292], ["O", 0.9232, 0.4746, 0.8269], ["O", 0.8208, 0.9055, 0.7432], ["Zr", 0.4066, 0.2288, 0.6071], ["O", 0.8261, 0.34, 0.3755], ["O", 0.079, 0.1532, 0.615], ["H", 0.2568, 0.2171, 0.2285], ["H", 0.1185, 0.567, 0.2266], ["H", 0.7856, 0.419, 0.2443], ["H", 0.7438, 0.9464, 0.2184], ["H", 0.0692, 0.5383, 0.8814], ["H", 0.2842, 0.6324, 0.8953], ["H", 0.1457, 0.6946, 0.8852], ["H", 0.6493, 0.4779, 0.8848]]}, "definitions": "The barrier for holes is the channel's valence edge less the insulator's, and that for electrons is the insulator's conduction edge less the channel's. By our own rule, the glass's valence edge passes over one filled level for every 20 anions, which in oxides usually puts it 0.2 to 0.7 eV under the highest, and with nitrogen can put it further. Its conduction edge passes over up to as many empty levels that are spread over fewer than ten atoms.", "run_times": ["r²SCAN and HSE06 on the channel in our DFT code, 2 runs (3 to 12 atoms): 10 to 58 s each on 16 vCPUs (AMD EPYC).", "melt, quench and vibrations of the glass with PET-MAD, 6 runs (105 atoms): 1,659 to 2,196 s each on 4 vCPUs (AMD EPYC).", "r²SCAN relaxation of the glass in our DFT code, 6 runs (105 atoms): 96 to 334 s each on 16 vCPUs (AMD EPYC, Intel Xeon).", "levels of the glass in our DFT code, once with HSE06 and twice with dielectric-dependent PBE0, 6 runs (105 atoms): 301 to 720 s each on 16 vCPUs (AMD EPYC, Intel Xeon).", "melt and quench of the film with PET-MAD, 16 runs (147 atoms): 1,055 to 3,185 s each on 4 vCPUs (AMD EPYC, Intel Xeon).", "relaxation of the sheet on the film with PET-MAD and D3, 16 runs (183 atoms): 414 to 853 s each on 4 vCPUs (AMD EPYC).", "r²SCAN+rVV10 relaxation of the stack in our DFT code, 16 runs (183 atoms): 95 to 271 s each on 16 vCPUs (AMD EPYC, Intel Xeon)."]}